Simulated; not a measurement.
{"formula": "MnAu7", "space_group": "Fm-3m", "property": "magnetic ground state among collinear orders", "method": {"name": "r²SCAN", "program": "our DFT code", "known_error": "On metals of V to Ni other than oxides and halides in our tests, it told rightly whether a magnet has a net moment or is an antiferromagnet in 82 of 96, made strong magnets' net moments 14% too large on average, and gave moments to 13 of 22 that have no magnetic order. Its competing phases and elements may have used any of our builds. Put on one zero, their energies agreed within 0.13 meV per atom in nine of ten, but about one magnetic run in fifty ended in another state."}, "notes": ["The moments are spins alone, and a site's is that within a sphere whose radius is about 0.4 of its atom's shortest bond.", "The values with spin–orbit coupling rest on a further run, with no atom moved and the spins started along c. All the others leave it out.", "Plain r²SCAN's moments in the antiferromagnetic metals that we tested were about right where the measured ones are large, but 1 to 2 μB too high where those are about 2 μB or less. Plain r²SCAN also gives moments, small or large, to many metals that have no magnetic order."], "caution": "Some of these results are doubtful; see the notes after them.", "values": {"magnetic_order": "antiferromagnetic", "kind_of_order_is_decided_in_this_method": true, "net_moment_μB_per_formula_unit": 0.0, "site_moments_μB": {"Mn": [4.43, -4.43]}, "with_spin_orbit": {"sizes_of_spin_moments_μB": {"Mn": 4.42}}, "without_it_on_the_same_k_points": {"sizes_of_spin_moments_μB": {"Mn": 4.43}}, "list_of_orders": [{"order": "the ground state's order (spins opposed in 2/3 of the Mn–Mn pairs at 5.81 Å)", "energy_meV_per_magnetic_atom": -54}, {"order": "spins opposed in half of the Mn–Mn pairs at 5.81 Å", "energy_meV_per_magnetic_atom": -33}, {"order": "parallel spins", "energy_meV_per_magnetic_atom": 0}]}, "structure": {"cell": {"a": 8.223}, "sites": [["Mn", "4a", 0, 0, 0], ["Au", "4b", 0.5, 0.5, 0.5], ["Au", "24d", 0, 0.25, 0.25]], "relaxed_in": "r²SCAN", "starting_structure": "a calculated one from the Alexandria database"}, "ground_state": {"method": "r²SCAN", "program": "our DFT code", "energy_above_hull_meV_per_atom": 43}, "repeats": [{"of": "relaxation and ground state", "report": ["VASP relaxed MnAu₇ again in r²SCAN, from our DFT code's structure but with its own starting spins, with VASP's own PAW files and energies of the elements. Our DFT code's values are in brackets.", "It has space group Fm-3m, with a = 8.227 Å (8.223 Å).", "Formation energy: −0.081 eV per atom (−0.081).", "Volume: 17.40 Å³ per atom (17.37).", "Gap: 0.00 eV (0.00).", "Net moment: 0.00 μB per formula unit (0.00).", "Largest site moment: 4.44 μB (4.43).", "Magnetism: antiferromagnetic, with no net moment. Spins are opposed in 2/3 of the Mn–Mn pairs at 5.82 Å and in none at 8.23 Å. The spins form alternating (100) layers, 4.1 Å apart. The moments within atomic spheres, whose radii are about 0.4 of each atom's shortest bond and so grow with it, are Mn ±4.44 μB.", "This is the lowest state found from three collinear starts. On the structure relaxed from parallel spins, rougher runs with fewer k-points give the states these energies in meV per Mn, by the share of Mn–Mn pairs that are opposed: this order (2/3 at 5.82 Å), −53; half at 5.82 Å, −33; parallel, 0. With the full k-points, and relaxed only where that promised a gain, this state lies 28 meV per Mn below parallel spins. Relaxing this order promised next to no gain, so its structure is the one to which the parallel start relaxed."], "run_times": {"this_calculation": ["VASP, r²SCAN single point, 3 runs (8 atoms, spin-polarised): from 2.0 min (4×4×4 k-mesh, light settings) to 9.5 min (7×7×7 k-mesh) on 4 vCPUs, summing to 17 min.", "VASP, r²SCAN single point, 5 runs (16 atoms, spin-polarised): from 4.9 min (108 k-points, light settings) to 34 min (245 k-points) on 16 vCPUs, summing to 63 min.", "The learned potential PET-OMat, finite-difference Hessian to precondition DFT's relaxation (8 atoms): 27 s on 4 vCPUs (AMD EPYC).", "VASP, r²SCAN relaxation (8 atoms, 5×5×5 k-mesh, spin-polarised, 2 steps): 6.4 min on 16 vCPUs (AMD EPYC).", "VASP, r²SCAN single point with band energies (16 atoms, 245 k-points, bands at 66 k-points, spin-polarised): 38 min on 16 vCPUs (AMD EPYC).", "Together these used 30 vCPU-hours."]}}], "notes_on_the_results": {"notes": ["By their coarse meshes of k-points, the list's energies can be several meV off.", "Another structure of this formula, one from Alexandria in space group I4/mmm, lies 34 meV per atom below the crystal.", "Spins are opposed in 2/3 of the Mn–Mn pairs at 5.81 Å and in none at 8.22 Å. The spins form alternating (100) layers, 4.1 Å apart.", "This is the lowest state found from three collinear starts. The list's distances and energies, per Mn, are from rougher runs with fewer k-points, on the structure relaxed from parallel spins. With the full k-points, and relaxed only where that promised a gain, this state lies 52 meV per Mn below parallel spins. Relaxing this order promised next to no gain, so its structure is the one to which the parallel start relaxed."]}}